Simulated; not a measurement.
{"formula": "BaAg2SiSe4", "space_group": "I222", "property": "band gap", "method": {"name": "HSE06, without phonons or spin–orbit coupling, but for the values that name the coupling", "program": "dft", "known_error": "In our tests on 80 compounds of Cu or Ag, HSE06 missed the measured gap by 0.35 eV on average, and was usually too narrow."}, "notes": ["Coordinates of k are in the reciprocal axes of the conventional cell."], "structure": {"cell": {"a": 7.004, "b": 7.204, "c": 8.172}, "sites": [["Ag", "4i", 0, 0, 0.3116], ["Ba", "2b", 0.5, 0, 0], ["Si", "2d", 0, 0.5, 0], ["Se", "8k", 0.1869, 0.3115, 0.8436]], "relaxed_in": "r²SCAN+rVV10", "starting_structure": "a calculated one, made by putting other elements into a structure from the Materials Project or the Crystallography Open Database and relaxing it with the learned potential PET-OMat"}, "values": {"band_gap_eV": 1.22, "gap_type": "indirect", "valence_top_at": "zone-boundary point k = (0, 0, 1)", "conduction_bottom_at": "Γ", "least_direct_gap_eV": 1.44, "least_direct_gap_at": "zone-boundary point k = (0, 0, 1)", "band_gap_with_spin_orbit_eV": 1.22}, "measured": ["Measured on Ag2BaSiSe4 (tetragonal, I-42m): band gap 1.83 eV."], "ground_state": {"method": "r²SCAN+rVV10", "program": "dft", "energy_above_hull_meV_per_atom": 0, "band_gap_eV": 0.72, "magnetic_order": "none"}, "notes_on_the_results": {"notes": ["Spin–orbit coupling doesn't change the gap in r²SCAN on this structure, and so is taken not to change HSE06's."]}, "run_times": {"this_property": ["HSE06 single point with band energies (8 atoms, 96 k-points, bands at 1 k-point): 56 s on 16 vCPUs (AMD EPYC).", "HSE06 single point (8 atoms, 96 k-points): 16 min on 16 vCPUs (AMD EPYC).", "r²SCAN single point, 2 runs (8 atoms): 10 s (4×4×4 k-mesh) and 18 s (192 k-points) on 4 vCPUs (AMD EPYC).", "r²SCAN single point with band energies, 2 runs (8 atoms, 108 k-points): 11 s (bands at 8 k-points) and 34 s (bands at 102 k-points) on 4 vCPUs (AMD EPYC).", "r²SCAN+SOC single point with band energies (8 atoms, 72 k-points, with a search for the band edges over many further k-points): 46 s on 16 vCPUs (AMD EPYC).", "Together these used 4.9 vCPU-hours.", "Of these, the runs added for a study of the band edges with spin–orbit coupling (methods run: r²SCAN, r²SCAN+SOC) used 17 vCPU-minutes.", "A calculation may also rest on runs that weren't added for it."]}}